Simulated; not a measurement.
{"material": "Fm-3m Ag(110) on Pnma Co₂Si(001)", "family": "joints between two conductors", "design": {"substrate": "Co2Si", "film": "Ag", "fit": 1}, "method": "One abrupt interface between two stoichiometric slabs in vacuum, at 0 K, with the film strained to the substrate. Indices are on the axes of each space group's standard setting. Each crystal was relaxed beforehand in r²SCAN+rVV10 in VASP. The learned potential PET-MAD ranked its faces and endings, and with D3 chose the arrangement, and but for magnetic metals and some other magnets set the film's thinning and inner displacements and each slab's far face, which DFT holds as they are. r²SCAN+rVV10 in our DFT code (PAW, 480 eV, dipole correction) relaxed up to 6 Å on each side of the interface, and the same atoms of each slab alone, for up to three pairs of endings. The values are those of the pair with the highest work of separation less the cost of its two cuts, which is the potential's less what the bare slabs gain in DFT.", "check_against_measurements": {"summary": "The works were compared with published values for 30 pairs. The 6 pairs of solid elements, whose values rest on estimated surface energies, were 0.27 J/m² off (root mean square), but the 24 of a metal on a carbide, nitride or boride, mostly measured as liquid drops and then raised by 28% (the median by which the solid metals' calculated surface energies exceed their liquids' measured surface tensions), were 1.3 J/m² too high on average, and their differences hardly beat predicting none (1.15 against 1.26 J/m²). The work functions of 41 faces, nearly all of elements, were 0.31 eV off, and 0.11 eV too low on average. Works between other compounds, and the distance, are unchecked. About a fifth of the library was added after this comparison: most of its magnets, ordered alloys and semimetals, every crystal of over 24 atoms, and those with Pr, Nd or a noble gas.", "properties": {"work of separation": {"bar": "missed, with an error in a change of 1.18 J/m², against a bar of 0.45 and 1.44 for predicting no change", "least_change_taken_as_resolved": "1.45 J/m²"}, "contact potential": {"bar": "missed, with an error in a change of 0.41 eV, against a bar of 0.30 and 0.82 for predicting no change", "least_change_taken_as_resolved": "0.45 eV"}}}, "warnings": ["Co₂Si is taken to have no magnetic order, and so has no spin here, whether or not r²SCAN would give it a moment.", "Nothing tests how far the two crystals would react in time, or whether this interface could be grown. Other faces, endings or oxygen contents can give very different values."], "substrate": {"formula": "Co2Si", "space_group": "Pnma", "lattice_lengths_A": [4.798, 3.659, 6.982], "face": "(001)", "cells_in_the_ending": 1, "outer_planes_before_relaxing": "CoSi, Co at 1.1 Å, Co at 1.5 Å, CoSi at 2.4 Å", "on_the_relaxed_bare_face": "each element's outermost atom lies at a depth of 0.0 Å for Co and 0.2 Å for Si", "bare_work_function_eV": 4.79}, "film": {"formula": "Ag", "space_group": "Fm-3m", "lattice_lengths_A": [4.083, 4.083, 4.083], "face": "(110)", "cells_in_the_ending": 1, "outer_planes_before_relaxing": "Ag, Ag at 1.4 Å, Ag at 2.9 Å", "note": "The lattice lengths are the unstrained crystal's, and the bare levels the strained film's.", "bare_work_function_eV": 4.23}, "fit": "3 cells of Ag(110) on 2 of Co₂Si(001), with [1-1-2] along [100], in 35.1 Å² and 72 atoms; the film is strained by +3.5% and −4.0% in the plane and +1.1% along its normal", "values": {"work_of_separation_J_per_m2": 2.33, "shortest_distance_across_A": 2.45, "contact_potential_eV": -0.55}, "standard_errors": {}, "definitions": {"work_of_separation_J_per_m2": "The energy to part the interface into two relaxed slabs, with the film still strained.", "shortest_distance_across_A": "The shortest distance between an atom of the substrate and one of the film.", "contact_potential_eV": "The film's work function less the substrate's, on the bare faces that join."}, "search": ["the learned potential PET-MAD, with D3's dispersion, relaxed 32 placings, and has a work of separation of 2.51 J/m² for this one", "Co₂Si ends, before relaxing and in one cell of its face, in CoSi, Co at 1.1 Å, Co at 1.5 Å, CoSi at 2.4 Å"], "other_endings": [], "bonding": "shortest distance across 2.45 Å (Ag–Co, the film's atom first); contacts within 1.17 times their covalent radii and 0.7 Å of both atoms' shortest: Ag–Co 28.5 per nm² at 2.45–3.11 Å, Ag–Si 8.5 per nm² at 2.46–2.82 Å", "structure": {"cell_A": [[0.0, 4.798, 0.0], [-7.319, 0.0, 0.0], [0.0, 0.0, 38.4]], "symbols": "Co Si Co Co Si Co Co Si Co Co Si Co Co Si Co Co Si Co Co Si Co Co Si Co Co Si Co Co Si Co Co Si Co Co Si Co Co Si Co Co Si Co Co Si Co Co Si Co Ag Ag Ag Ag Ag Ag Ag Ag Ag Ag Ag Ag Ag Ag Ag Ag Ag Ag Ag Ag Ag Ag Ag Ag", "substrate_atoms": 48, "positions_from_the_learned_potential_A": [[-2.75, 1.4, 6.96], [-2.75, 3.73, 7.11], [-0.92, 0.18, 7.87], [-0.92, 2.61, 8.23], [-2.75, 1.5, 9.14], [-2.75, 3.97, 9.4], [-0.92, 0.81, 10.25], [-0.91, 3.32, 10.53], [-2.74, 2.22, 11.34], [-2.74, 4.62, 11.78], [-0.91, 0.95, 12.54], [-0.91, 3.22, 12.83], [-2.74, 1.57, 13.73], [-2.74, 3.84, 14.02], [-0.91, 0.18, 14.78], [-0.92, 2.58, 15.23], [-2.75, 1.46, 16.03], [-2.75, 3.99, 16.32], [-0.89, 0.83, 17.15], [-0.91, 3.32, 17.45], [-2.75, 2.2, 18.28], [-2.72, 4.65, 18.66], [-0.9, 1.06, 19.38], [-1.02, 3.28, 19.69], [-6.4, 1.4, 6.96], [-6.41, 3.73, 7.11], [-4.58, 0.18, 7.87], [-4.58, 2.61, 8.23], [-6.41, 1.5, 9.14], [-6.4, 3.97, 9.4], [-4.58, 0.81, 10.25], [-4.57, 3.32, 10.53], [-6.4, 2.22, 11.34], [-6.4, 4.62, 11.78], [-4.57, 0.95, 12.54], [-4.57, 3.22, 12.83], [-6.4, 1.57, 13.73], [-6.4, 3.84, 14.02], [-4.58, 0.18, 14.79], [-4.57, 2.58, 15.22], [-6.4, 1.48, 16.03], [-6.41, 3.99, 16.32], [-4.59, 0.82, 17.18], [-4.59, 3.29, 17.42], [-6.4, 2.19, 18.37], [-6.42, 4.57, 18.76], [-4.65, 1.06, 19.43], [-4.4, 3.45, 19.64], [-0.84, 2.37, 31.44], [-0.84, 4.77, 30.08], [-0.83, 2.37, 28.59], [-0.84, 4.77, 27.14], [-0.84, 2.39, 25.76], [-0.83, 0.01, 24.36], [-0.93, 2.44, 22.96], [-0.76, 0.09, 21.64], [-3.28, 3.96, 31.44], [-3.28, 1.57, 30.08], [-3.27, 3.97, 28.59], [-3.28, 1.57, 27.14], [-3.31, 3.95, 25.61], [-3.31, 1.54, 24.13], [-3.35, 3.95, 22.54], [-2.96, 1.66, 21.1], [-5.72, 0.77, 31.44], [-5.72, 3.17, 30.08], [-5.71, 0.77, 28.59], [-5.72, 3.17, 27.14], [-5.69, 0.77, 25.65], [-5.72, 3.15, 24.14], [-5.6, 0.72, 22.68], [-6.2, 2.93, 21.22]], "relaxed_positions_A": [[-2.75, 1.4, 6.96], [-2.75, 3.73, 7.11], [-0.92, 0.18, 7.87], [-0.92, 2.61, 8.23], [-2.75, 1.5, 9.14], [-2.75, 3.97, 9.4], [-0.92, 0.81, 10.25], [-0.91, 3.32, 10.53], [-2.74, 2.22, 11.34], [-2.74, 4.62, 11.78], [-0.91, 0.95, 12.54], [-0.91, 3.22, 12.83], [-2.74, 1.57, 13.73], [-2.74, 3.84, 14.02], [-0.91, 0.2, 14.8], [-0.91, 2.6, 15.24], [-2.74, 1.46, 16.05], [-2.74, 3.98, 16.32], [-0.88, 0.84, 17.17], [-0.91, 3.34, 17.51], [-2.74, 2.17, 18.33], [-2.72, 4.63, 18.66], [-0.9, 1.0, 19.41], [-1.01, 3.23, 19.76], [-6.4, 1.4, 6.96], [-6.41, 3.73, 7.11], [-4.58, 0.18, 7.87], [-4.58, 2.61, 8.23], [-6.41, 1.5, 9.14], [-6.4, 3.97, 9.4], [-4.58, 0.81, 10.25], [-4.57, 3.32, 10.53], [-6.4, 2.22, 11.34], [-6.4, 4.62, 11.78], [-4.57, 0.95, 12.54], [-4.57, 3.22, 12.83], [-6.4, 1.57, 13.73], [-6.4, 3.84, 14.02], [-4.57, 0.2, 14.8], [-4.57, 2.6, 15.23], [-6.39, 1.48, 16.04], [-6.4, 3.98, 16.32], [-4.59, 0.82, 17.19], [-4.58, 3.3, 17.47], [-6.4, 2.17, 18.42], [-6.41, 4.55, 18.75], [-4.64, 1.0, 19.45], [-4.41, 3.4, 19.68], [-0.85, 2.37, 31.5], [-0.85, 4.77, 30.14], [-0.84, 2.37, 28.64], [-0.85, 4.77, 27.2], [-0.86, 2.4, 25.81], [-0.85, 0.03, 24.41], [-0.96, 2.45, 23.0], [-0.82, 0.09, 21.7], [-3.29, 3.97, 31.5], [-3.29, 1.57, 30.14], [-3.28, 3.97, 28.64], [-3.29, 1.57, 27.2], [-3.31, 3.95, 25.66], [-3.33, 1.54, 24.17], [-3.41, 3.94, 22.58], [-3.01, 1.63, 21.17], [-5.73, 0.77, 31.5], [-5.72, 3.17, 30.14], [-5.72, 0.77, 28.64], [-5.73, 3.17, 27.2], [-5.7, 0.78, 25.72], [-5.75, 3.16, 24.22], [-5.65, 0.74, 22.77], [-6.18, 3.01, 21.32]], "largest_force_eV_per_A": 0.021}, "notes_on_the_results": {"warnings": ["Co₂Si relaxed to a volume 6% under that of the measured structure from which it started."]}, "run_times": ["structure search with the learned potential PET-MAD and D3 (72 atoms): 178 s on 16 vCPUs (AMD EPYC).", "r²SCAN+rVV10 relaxation of a slab in our DFT code, 3 runs (24 to 72 atoms): 48 to 307 s each on 16 vCPUs (Intel Xeon).", "r²SCAN+rVV10 single point of a slab in our DFT code, 3 runs (24 to 72 atoms): 32 to 316 s each on 16 vCPUs (Intel Xeon)."]}